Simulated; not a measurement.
{"formula": "CsSrVS4", "space_group": "P2_1/m", "property": "refractive index and optical absorption", "method": {"name": "r²SCAN+rVV10 by independent particles, moved to HSE06's gap, without excitons, local fields, phonons or spin–orbit coupling", "program": "dft", "known_error": "In our tests on 54 crystals with direct gaps over 1.2 eV, it missed the refractive index measured below the gap by 3% on average, while Abbe numbers were about a quarter too high, and absorption near the edge was often only half the measured."}, "notes": ["The onsets share the error of HSE06's gap. We have no test on such crystals, and in our tests on other compounds of early transition metals HSE06 was usually wider than the measured gap, mostly an edge of absorption, by 0.4 to 1.0 eV.", "Coordinates of k are in the reciprocal axes of the conventional cell.", "The remaining notes are on the crystal's structure and ground state.", "The gap in r²SCAN+rVV10 is typically 20 to 30% too narrow, by our tests."], "structure": {"cell": {"a": 6.498, "b": 6.782, "c": 9.597, "beta": 109.87}, "sites": [["Cs", "2e", 0.1899, 0.25, 0.4213], ["Sr", "2e", 0.2764, 0.25, 0.966], ["V", "2e", 0.6842, 0.25, 0.8131], ["S", "2e", 0.8694, 0.25, 0.0455], ["S", "2e", 0.8922, 0.25, 0.6823], ["S", "4f", 0.5273, 0.4981, 0.2336]], "relaxed_in": "r²SCAN+rVV10", "starting_structure": "a calculated one from the Alexandria database"}, "values": {"refractive_index_at_long_wavelengths": 2.28, "electronic_permittivity": 5.21, "refractive_index_at_589_nm": 2.51, "refractive_index_at_589_nm_by_polarisation": {"at 38° from c": 2.41, "along b": 2.55, "at 18° from a": 2.56}, "birefringence_at_long_wavelengths": 0.093, "birefringence_at_589_nm": 0.145, "abbe_number": null, "onset_of_direct_absorption_at_1_per_μm_eV": 2.68, "onset_above_band_gap_eV": 0.25, "onset_of_direct_absorption_at_10_per_μm_eV": 2.84, "direct_absorption_at_589_nm_per_μm": 0, "efficiency_of_an_ideal_solar_cell_0.5_μm_thick_by_direct_absorption_percent": 8.7}, "ground_state": {"method": "r²SCAN+rVV10", "program": "dft", "energy_above_hull_meV_per_atom": 0, "magnetic_order": "none"}, "notes_on_the_results": {"notes": ["Every transition is moved up by 0.73 eV, which makes the least direct gap 2.55 eV, as in HSE06. The band gap in HSE06 is 2.43 eV, and without phonons nothing is absorbed between the two.", "The transition across r²SCAN+rVV10's least direct gap, at a point near k = (0.2, 0, −0.12), is forbidden or nearly so: its Kane energy 2|p|²/m is under 0.01 eV. The first transition at that point whose mean Kane energy is 1 eV or more lies 2.05 eV higher.", "Some polarisation reaches 1 per μm at 2.64 eV, and at 2.93 eV all of them do, a spread of 0.29 eV. The first polarisation lies along b and the last at 46° from a, 90° apart.", "Up to 10 eV, the mean ε₂, smoothed by 0.1 eV, has peaks of 5.0 at 3.3 eV, 6.5 at 4.4 eV, 5.2 at 5.4 eV and 4.1 at 8.8 eV.", "The mean index rises by 0.2943 from 656 to 486 nm, for an Abbe number of 5.1, which doesn't count, since the crystal absorbs at or near those wavelengths.", "Sunlight (AM1.5G) offers 7.1 mA/cm² above the band gap of 2.43 eV, of which a film 500 nm thick on a mirror, with no reflection at its front, absorbs 4.4 by direct transitions. With only the radiative loss of a perfect absorber with that gap, a film's efficiency would be 8.7%."]}, "run_times": {"this_property": ["HSE06 single point with band energies (14 atoms, 24 k-points, bands at 6 k-points): 17 s on 16 vCPUs (AMD EPYC).", "r²SCAN+rVV10 single point with independent-particle optics (14 atoms, 54 k-points, 147 bands, k·p interpolation between the k-points): 96 s on 4 vCPUs (AMD EPYC).", "r²SCAN+rVV10 single point with independent-particle optics (14 atoms, 54 k-points, 1 k-point for the optics, 46 empty bands): 46 s on 4 vCPUs (Intel Xeon).", "Together these used 14 vCPU-minutes."]}}